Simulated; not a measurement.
{"formula": "AgAuH2F8", "space_group": "C2/m", "property": "band gap", "method": {"name": "HSE06, without phonons or spin–orbit coupling, but for the values that name the coupling", "program": "dft", "known_error": "In our one test on a compound with trivalent Cu, Ag or Au, the mixed-valent AgO, HSE06's gap was a few tenths of an eV narrower than the measured one, though it often overstates other metals' gaps between d levels."}, "notes": ["The change that spin–orbit coupling makes to the gap is from HSE06 made self-consistent with it.", "Coordinates of k are in the reciprocal axes of the conventional cell."], "values": {"band_gap_eV": 1.94, "gap_type": "indirect", "valence_top_at": "zone-boundary point k = (1, 0, −0.5)", "conduction_bottom_at": "zone-boundary point k = (0.5, 0.5, −0.5)", "least_direct_gap_eV": 1.98, "least_direct_gap_at": "zone-boundary point k = (0.5, 0.5, −0.5)", "band_gap_with_spin_orbit_eV": 1.88, "gap_type_with_spin_orbit": "indirect, but nearly direct", "least_direct_gap_with_spin_orbit_eV": 1.91}, "structure": {"cell": {"a": 7.904, "b": 5.395, "c": 6.971, "beta": 97.18}, "sites": [["Ag", "2a", 0, 0, 0], ["Au", "2c", 0, 0, 0.5], ["H", "4i", 0.3142, 0, 0.7937], ["F", "4i", 0.2437, 0, 0.5417], ["F", "4i", 0.3107, 0, 0.9289], ["F", "8j", -0.0054, 0.2328, 0.2891]], "relaxed_in": "r²SCAN+rVV10", "starting_structure": "a calculated one from the Alexandria database"}, "ground_state": {"method": "r²SCAN+rVV10", "program": "dft", "energy_above_hull_meV_per_atom": 53, "band_gap_eV": 0.89, "band_gap_with_spin_orbit_eV": 0.89, "magnetic_order": "none"}, "notes_on_the_results": {"notes": ["In hindsight, the test on AgO probably shows no error of HSE06's."]}, "run_times": {"this_property": ["HSE06 single point with band energies, 2 runs (12 atoms): 14 s (30 k-points, bands at 3 k-points) and 21 s (108 k-points, bands at 5 k-points) on 16 vCPUs (Intel Xeon).", "HSE06+SOC single point with band energies (12 atoms, 30 k-points, bands at 3 k-points): 69 s on 16 vCPUs (Intel Xeon).", "Together these used 28 vCPU-minutes."]}}